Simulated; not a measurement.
{"formula": "RhAsSe", "space_group": "P2_13", "property": "Seebeck coefficient against doping and temperature", "of": {"carriers": "electrons"}, "method": {"name": "Boltzmann equation at a constant relaxation time, on HSE06's bands with spin–orbit coupling, as our own script fitted them to its levels and r²SCAN's", "program": "The DFT code and BoltzTraP2 26.3.1", "known_error": "In our only tests with gaps over 1 eV in r²SCAN, on three oxides and TiCoSb, whose gaps reach 2.2 eV, it fell short of all 14 measured coefficients, typically by a third."}, "notes": ["BoltzTraP2 interpolated the bands from 296 k-points that symmetry leaves distinct, and misses further points near the edges by about 3 meV.", "Each mass is that of one parabolic band with as many electrons and the same conductivity or Seebeck coefficient.", "While one sign of carrier conducts, the coefficient depends on how the relaxation time changes with energy, and not on its length. The second set of values has scattering in proportion to the density of states, which in doped crystals missed measurements by more, nearly always falling short, and sometimes had the wrong sign.", "Doping only moves the Fermi level in the static crystal's bands, which is crude at 10²¹ per cm³. Phonon drag and polarons are left out, and whether the crystal can be so doped or so heated isn't calculated."], "caution": "Some of these results are doubtful; see the notes after them.", "values": {"net_doping_per_cm3": [1e+18, 1e+19, 1e+20, 1e+21], "seebeck_coefficient_microvolt_per_K": {"300 K": [-604, -409, -235, -108], "600 K": [-744, -546, -352, -177], "900 K": [-796, -605, -408, -219]}, "seebeck_coefficient_with_scattering_by_density_of_states_microvolt_per_K": {"300 K": [-477, -281, -102, -59], "600 K": [-624, -427, -238, -113], "900 K": [-701, -518, -325, -166]}, "conductivity_over_relaxation_time_1e18_per_ohm_m_s": {"300 K": [0.035, 0.35, 3.2, 24], "600 K": [0.026, 0.26, 2.6, 23], "900 K": [0.024, 0.24, 2.4, 23]}, "undoped_seebeck_coefficient_microvolt_per_K": {"900 K": 419}, "undoped_seebeck_coefficient_with_scattering_by_density_of_states_microvolt_per_K": {"900 K": 611}, "undoped_conductivity_over_relaxation_time_1e18_per_ohm_m_s": {"900 K": 0.0033}, "undoped_carriers_of_each_sign_per_cm3": {"900 K": 3.9e+16}, "fermi_level_above_the_conduction_band_bottom_eV": {"300 K": [-0.11, -0.05, 0.02, 0.11], "600 K": [-0.3, -0.18, -0.06, 0.09], "900 K": [-0.51, -0.33, -0.15, 0.05]}, "conductivity_mass_in_electron_masses": {"300 K": [0.8, 0.81, 0.89, 1.2], "600 K": [1.1, 1.1, 1.1, 1.2], "900 K": [1.2, 1.2, 1.2, 1.2]}, "seebeck_mass_in_electron_masses": {"300 K": [2.4, 2.4, 2.8, 3.9], "600 K": [3.5, 3.5, 3.6, 3.9], "900 K": [3.7, 3.7, 3.7, 3.8]}, "highest_power_factor_over_relaxation_time_1e10_W_per_m_K2_s": {"300 K": 28, "600 K": 73, "900 K": 110}, "doping_at_that_power_factor_per_cm3": {"300 K": 9e+20, "600 K": 1e+21, "900 K": 1e+21}, "seebeck_coefficient_at_that_power_factor_microvolt_per_K": {"300 K": -111, "600 K": -177, "900 K": -219}, "gap_of_these_bands_eV": 1.47}, "structure": {"cell": {"a": 5.969}, "sites": [["Rh", "4a", 0.005, 0.005, 0.005], ["As", "4a", 0.6182, 0.6182, 0.6182], ["Se", "4a", 0.3828, 0.3828, 0.3828]], "relaxed_in": "r²SCAN", "starting_structure": "a calculated one from the Materials Project"}, "ground_state": {"method": "r²SCAN", "program": "dft", "energy_above_hull_meV_per_atom": 10, "magnetic_order": "none"}, "notes_on_the_results": {"notes": ["The bands are r²SCAN's, corrected by a fit to HSE06's own levels at 34 k-points. Near the edges the fit misses a point that is left out of it by about 5 meV, on average.", "The bands have a gap of 1.47 eV, against a gap of 1.07 eV in r²SCAN with spin–orbit coupling.", "Within 0.3 eV of their bottom, the conduction bands have minima at a point near k = (0.47, 0.47, 0.47) (one valley), at R (one valley, shared by 2 bands, 0.03 eV higher), at a point near k = (0.2, 0.08, 0) (6 valleys, in one spin–orbit branch, 0.06 eV higher), at a point near k = (0.2, 0.08, 0) (one valley, in one spin–orbit branch, 0.09 eV higher) and further off at other points. Here k is in the reciprocal axes of the conventional cell. Valleys with a barrier of under 15 meV between them count as one. Where the coupling parts the spins, a valley that is named for a point may lie beside it.", "At 900 K and light doping, the undoped crystal's own electrons and holes shrink the second set's values, which then hang on the gap.", "The undoped values hang on the gap, and the coefficient above all on the assumption that electrons and holes have the same relaxation time. At 900 K they hold only for a perfect crystal, since a real one's defects can outnumber so few carriers. At 300 and 600 K the gap is too wide for the sums to give them.", "The highest power factor is sought among the dopings of 10¹⁷ to 10²¹ per cm³ that give the coefficient the carriers' own sign, and leave the Fermi level within 0.5 eV of the gap. At 600 and 900 K it is still rising at one of those limits.", "The remaining notes are on the crystal's structure and ground state.", "The crystal lies 10 meV per atom above another structure of this formula, one from Alexandria in space group Pca2_1.", "At its size, the gap in r²SCAN is typically 20 to 40% too narrow, by our tests, and can be under half the real one."]}, "run_times": {"this_property": ["r²SCAN+SOC single point with band energies, 8 runs (12 atoms, 54 k-points): from 13 s (bands at 12 k-points) to 41 s (bands at 77 k-points) on 16 vCPUs (AMD EPYC), summing to 3.6 min.", "r²SCAN+SOC single point with band energies (12 atoms, 54 k-points, bands at 4 k-points): 27 s on 4 vCPUs (AMD EPYC).", "Gaussian-process model of a hybrid's correction to the bands, 3 runs: 2 to 3 s each on 4 vCPUs (AMD EPYC), summing to 8 s.", "HSE06+SOC single point with band energies, 5 runs (12 atoms, 3×3×3 k-mesh, bands at 6 k-points, light settings): 89 s to 1.8 min each on 32 vCPUs (AMD EPYC), summing to 8.3 min.", "BoltzTraP2, band interpolation and Boltzmann transport (12 atoms, 18 bands, 296 irreducible k-points): 14 s on 4 vCPUs (AMD EPYC).", "BoltzTraP2, band interpolation and search for valleys (12 atoms, 18 bands, 296 irreducible k-points): 11 s on 4 vCPUs (AMD EPYC).", "Together these used 5.5 vCPU-hours."]}}